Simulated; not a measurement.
{"formula": "SrMg5Sb4", "space_group": "P-3m1", "property": "Seebeck coefficient against doping and temperature", "of": {"carriers": "holes"}, "method": {"name": "Boltzmann equation at a constant relaxation time, on r²SCAN's bands with spin–orbit coupling and without rVV10", "program": "The DFT code and BoltzTraP2 26.3.1", "known_error": "In our tests on 18 doped crystals with gaps under 1 eV in r²SCAN, it missed 76 measured coefficients by 24 μV/K in the median, and nine in ten by under 100. Our checks add no k-points between the lines that a note describes, so a value can occasionally be off by several times what they show, above all where many bands cross near an edge, as in a supercell."}, "notes": ["Each mass is that of one parabolic band with as many holes and the same conductivity or Seebeck coefficient. Those are of the holes alone, and count the undoped crystal's own among them.", "The values without an axis are for grains of all orientations side by side.", "While one sign of carrier conducts, the coefficient depends on how the relaxation time changes with energy, and not on its length. The second set of values has scattering in proportion to the density of states, which in doped crystals missed measurements by more, nearly always falling short, and sometimes had the wrong sign.", "Doping only moves the Fermi level in the static crystal's bands, which is crude at 10²¹ per cm³. Phonon drag and polarons are left out, and whether the crystal can be so doped or so heated isn't calculated.", "The remaining notes are on the crystal's structure and ground state.", "Without spin–orbit coupling, a narrow gap in r²SCAN+rVV10 of a compound of Sb, Te, Hg or Tl can be too wide as well as too narrow.", "With spin–orbit coupling a gap in r²SCAN+rVV10 is usually too narrow, so it needn't be nearer the real one than the gap without."], "caution": "Some of these results are doubtful; see the notes after them.", "values": {"net_doping_per_cm3": [1e+18, 1e+19, 1e+20, 1e+21], "seebeck_coefficient_microvolt_per_K": {"300 K": [368, 185, 71, 19], "600 K": [473, 292, 138, 42], "900 K": [34, 337, 189, 69]}, "seebeck_coefficient_with_scattering_by_density_of_states_microvolt_per_K": {"300 K": [300, 120, 17, -8], "600 K": [397, 208, 59, -4], "900 K": [209, 261, 101, 6]}, "seebeck_coefficient_by_axis_microvolt_per_K": {"a": {"300 K": [379, 201, 96, 28], "600 K": [491, 327, 169, 58], "900 K": [-170, 345, 222, 88]}, "c": {"300 K": [363, 178, 54, 1], "600 K": [462, 271, 113, 14], "900 K": [382, 330, 158, 31]}}, "conductivity_over_relaxation_time_1e18_per_ohm_m_s": {"300 K": [0.084, 0.78, 5.3, 30], "600 K": [0.064, 0.61, 4.9, 29], "900 K": [0.16, 0.52, 4.4, 28]}, "conductivity_over_relaxation_time_by_axis_1e18_per_ohm_m_s": {"a": {"300 K": [0.037, 0.35, 3.2, 29], "600 K": [0.035, 0.34, 3.3, 28], "900 K": [0.15, 0.35, 3.2, 28]}, "c": {"300 K": [0.18, 1.6, 9.5, 32], "600 K": [0.12, 1.2, 8.2, 30], "900 K": [0.18, 0.87, 6.8, 28]}}, "undoped_seebeck_coefficient_microvolt_per_K": {"300 K": -75, "600 K": -145, "900 K": -152}, "undoped_seebeck_coefficient_with_scattering_by_density_of_states_microvolt_per_K": {"300 K": 803, "600 K": 278, "900 K": 88}, "undoped_seebeck_coefficient_by_axis_microvolt_per_K": {"a": {"300 K": -734, "600 K": -448, "900 K": -332}, "c": {"300 K": 897, "600 K": 464, "900 K": 323}}, "undoped_conductivity_over_relaxation_time_1e18_per_ohm_m_s": {"300 K": 6.6e-06, "600 K": 0.011, "900 K": 0.16}, "undoped_conductivity_over_relaxation_time_by_axis_1e18_per_ohm_m_s": {"a": {"300 K": 5.9e-06, "600 K": 0.011, "900 K": 0.18}, "c": {"300 K": 8e-06, "600 K": 0.011, "900 K": 0.13}}, "undoped_carriers_of_each_sign_per_cm3": {"300 K": 39000000000000.0, "600 K": 7.5e+16, "900 K": 1.3e+18}, "fermi_level_below_the_valence_band_top_eV": {"300 K": [-0.04, 0.03, 0.15, 0.46], "600 K": [-0.16, -0.03, 0.13, 0.44], "900 K": [-0.26, -0.12, 0.08, 0.43]}, "conductivity_mass_in_electron_masses": {"300 K": [0.34, 0.36, 0.53, 0.94], "600 K": [0.45, 0.46, 0.57, 0.97], "900 K": [0.55, 0.56, 0.64, 1.0]}, "seebeck_mass_in_electron_masses": {"300 K": [0.37, 0.39, 0.53, 0.62], "600 K": [0.46, 0.48, 0.58, 0.71], "900 K": [0.55, 0.56, 0.63, 0.78]}, "highest_power_factor_over_relaxation_time_1e10_W_per_m_K2_s": {"300 K": 3.2, "600 K": 9.9, "900 K": 18}, "doping_at_that_power_factor_per_cm3": {"300 K": 2e+20, "600 K": 2e+20, "900 K": 3e+20}, "seebeck_coefficient_at_that_power_factor_microvolt_per_K": {"300 K": 55, "600 K": 105, "900 K": 134}, "with_a_coefficient_of_at_least_100_microvolt_per_K": {"highest_power_factor_over_relaxation_time_1e10_W_per_m_K2_s": {"300 K": 2.8}, "doping_at_that_power_factor_per_cm3": {"300 K": 2e+19}, "seebeck_coefficient_at_that_power_factor_microvolt_per_K": {"300 K": 137}}, "gap_of_these_bands_eV": 0.67}, "structure": {"cell": {"a": 4.63, "c": 15.051}, "sites": [["Sr", "1a", 0, 0, 0], ["Mg", "1b", 0, 0, 0.5], ["Mg", "2d", "1/3", "2/3", 0.1972], ["Mg", "2d", "1/3", "2/3", 0.6722], ["Sb", "2d", "1/3", "2/3", 0.3914], ["Sb", "2d", "1/3", "2/3", 0.8648]], "relaxed_in": "r²SCAN+rVV10", "starting_structure": "a calculated one, made by putting other elements into a structure from the Materials Project or the Crystallography Open Database and relaxing it with the learned potential PET-OMat"}, "ground_state": {"method": "r²SCAN+rVV10", "program": "dft", "energy_above_hull_meV_per_atom": 8, "magnetic_order": "none"}, "notes_on_the_results": {"notes": ["The undoped crystal's own electrons and holes change the coefficient by 10 μV/K or more up to 10¹⁸ per cm³ at 600 K and up to 10¹⁹ at 900 K, and the second set's often at heavier doping and lower temperature too. Those values hang on the gap, and on giving electrons and holes the same relaxation time. r²SCAN usually makes a gap too narrow. HSE06 gives these bands a gap of 0.71 eV.", "The bands have a gap of 0.67 eV, against a gap of 0.81 eV without spin–orbit coupling.", "The sums count the calculated bands' states within 1.2 eV of the band edges, with BoltzTraP2's limit on the Fermi function's argument (fd._FD_XMAX) set to 60. For the second set, our script finds the mean squared velocity at each energy in bins of 0.005 meV, on up to eight randomly shifted k-meshes.", "BoltzTraP2 interpolated the bands from 323 k-points that symmetry leaves distinct, and misses further points near the edges by about 1 meV. The crystal's lattice planes lie up to 15.1 Å apart, so each k-point near a band edge was put on a line of 12 across the zone, at right angles to those planes. As a check, the sums were repeated with lines of half as many, and with a Fourier series that is smoother from one line to the next, each time with other random shifts. That changes the given tables of Seebeck coefficients and conductivities by 5% or less, with a coefficient's size taken as at least 86 μV/K and at most 500.", "The undoped values hang on the gap, and the coefficient above all on the assumption that electrons and holes have the same relaxation time. At 300, 600 and 900 K the two sets disagree even in its sign, so the bands alone don't settle it. At 300 and 600 K they hold only for a perfect crystal, since a real one's defects can outnumber so few carriers.", "The highest power factor is sought among the dopings of 10¹⁷ to 10²¹ per cm³ that give the coefficient the carriers' own sign, and leave the Fermi level within 0.5 eV of the gap. At 300 K its coefficient is under 100 μV/K in size, so the carriers' own conduction of heat would leave a poor thermoelectric."]}, "run_times": {"this_property": ["r²SCAN single point, 2 runs (10 atoms): 9 s (50 k-points) and 12 s (192 k-points) on 4 vCPUs (AMD EPYC).", "r²SCAN single point with band energies, 2 runs (10 atoms, 98 k-points): 13 s (bands at 26 k-points) and 21 s (bands at 69 k-points) on 4 vCPUs (AMD EPYC).", "r²SCAN+SOC single point with band energies, 3 runs (10 atoms, 98 k-points): from 12 s (bands at 25 k-points) to 29 s (bands at 106 k-points) on 16 vCPUs (AMD EPYC), summing to 62 s.", "r²SCAN+SOC single point with band energies (10 atoms, 98 k-points, bands at 149 k-points): 4.8 min on 16 vCPUs (Intel Xeon).", "BoltzTraP2, band interpolation and Boltzmann transport, 3 runs (10 atoms, 11 bands): from 11 s to 14 s (both of those: 323 irreducible k-points) on 4 vCPUs (AMD EPYC), summing to 39 s.", "Together these used 99 vCPU-minutes."]}}